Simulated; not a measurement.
{"formula": "FeNi6Ge", "space_group": "P4/mmm", "property": "magnetic moments under pressure", "method": {"name": "r²SCAN, from cells of slightly less and more volume with the shape and atoms relaxed, at 0 K", "program": "dft", "known_error": "In our tests of r²SCAN on three strongly magnetic metals, the net moment's fall with pressure was within 12% of the measured one in two of them, but three times too small in YFe₂, and in 29 crystals whose d ln m/d ln V was 1 or more, another meta-GGA found no magnetic order in half, and typically differed by a factor of two in the rest."}, "notes": ["The remaining notes are on the crystal's structure and ground state.", "r²SCAN puts the magnetic metals Cr, Fe and Co too low in energy beside many of their compounds, so one that has been made can seem unstable, most of all where that element is among its competing phases.", "r²SCAN can give a metal moments that are too large, or that the real one lacks, and can choose the wrong order."], "caution": "The crystal's structure or ground state is in some doubt; see the notes after the results.", "values": {"log_moment_slope_with_log_volume": 0.61, "hydrostatic_bulk_modulus_GPa": 210}, "structure": {"cell": {"a": 3.53, "c": 7.044}, "sites": [["Fe", "1a", 0, 0, 0], ["Ni", "1c", 0.5, 0.5, 0], ["Ni", "1d", 0.5, 0.5, 0.5], ["Ni", "4i", 0, 0.5, 0.2464], ["Ge", "1b", 0, 0, 0.5]], "relaxed_in": "r²SCAN", "starting_structure": "a calculated one from the Alexandria database"}, "ground_state": {"method": "r²SCAN", "program": "dft", "energy_above_hull_meV_per_atom": 16, "magnetic_order": "ferromagnetic", "kind_of_order_is_decided_in_this_method": false}, "notes_on_the_results": {"notes": ["With 2% less and more volume (steps of 0.02 in ln V), and the shape and atoms relaxed, in the same magnetic order, the pressure changes by +4.41 and −4.01 GPa, which is a bulk modulus of 210 GPa. Each 1% of volume changes a by 0.33% and c by 0.35%.", "The integral of the spin density's size, which is 0.94 μB per atom, changes by −1.23% when squeezed and by +1.20% when stretched, so d ln m/d ln V is 0.61. The net moment changes by −0.057 and +0.055 μB per formula unit.", "The remaining notes are on the crystal's structure and ground state.", "The magnetic order is undecided, since the lowest states are too close to rank with confidence."]}, "run_times": {"this_property": ["r²SCAN relaxation in a fixed cell, 7 runs (8 atoms, 980 k-points, spin-polarised): from 7 s (2 steps) to 27 s (3 steps) on 16 vCPUs, summing to 1.9 min."]}}